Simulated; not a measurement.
{"formula": "Ti4InAl", "space_group": "C2/m", "property": "electric field gradients and quadrupole couplings", "method": {"name": "r²SCAN", "program": "dft", "known_error": "In our tests on 74 crystals, none a known magnet or with a U, 83 quadrupole couplings lay typically 10% from the measured ones, but small ones can be far off, and in four salts with nearly degenerate d orbitals Fe's Mössbauer splittings were mostly 1.6 to 3 times too large."}, "notes": ["The gradients are for atoms at rest. Vzz is the tensor's principal value of largest size. A coupling is the size of eQVzz/h, for the isotope's tabulated quadrupole moment Q (Stone, IAEA, INDC(NDS)-0833, 2021). A site's number counts its element's sites in the structure's order.", "Spin–orbit coupling is left out, which can move the gradients at and beside In. In our tests it moved some heavy elements' by next to nothing, and Bi's in Bi₂Se₃ by over half.", "The gradients are those of the magnetic state, whose order, uneven filling of the orbitals or slight distortion can give a site a gradient or an asymmetry that the structure's symmetry forbids. Where it makes a site's atoms differ, the largest is given. An NQR line leaves out the hyperfine field of that order, which would split it."], "caution": "Some of these results are doubtful; see the notes after them.", "values": {"sites": {"Ti1": {"Vzz_1e21_V_per_m2": -2.17, "asymmetry": 0.42, "isotope": "49Ti", "quadrupole_coupling_size_MHz": 13.0, "highest_NQR_line_MHz": 2.73}, "Ti2": {"Vzz_1e21_V_per_m2": -1.7, "asymmetry": 0.59, "isotope": "49Ti", "quadrupole_coupling_size_MHz": 10.2, "highest_NQR_line_MHz": 2.1}, "In": {"Vzz_1e21_V_per_m2": 14.1, "asymmetry": 0.15, "isotope": "115In", "quadrupole_coupling_size_MHz": 264, "highest_NQR_line_MHz": 43.9}, "Al": {"Vzz_1e21_V_per_m2": 2.15, "asymmetry": 0.23, "Vzz_axis": "along b (towards a neighbouring Al)", "isotope": "27Al", "quadrupole_coupling_size_MHz": 7.64, "highest_NQR_line_MHz": 2.27}}}, "structure": {"cell": {"a": 9.777, "b": 3.035, "c": 7.727, "beta": 113.13}, "sites": [["Ti", "4i", 0.3326, 0, 0.1759], ["Ti", "4i", 0.3329, 0, 0.6582], ["In", "2a", 0, 0, 0], ["Al", "2c", 0, 0, 0.5]], "relaxed_in": "r²SCAN", "starting_structure": "a calculated one from the Alexandria database"}, "ground_state": {"method": "r²SCAN", "program": "dft", "energy_above_hull_meV_per_atom": 39, "magnetic_order": "antiferromagnetic"}, "notes_on_the_results": {"notes": ["By Löwdin's projections, Al's p orbital along the axis of Vzz holds 0.77 electrons, and the two across it 0.95 each on average. These counts move charge from anions to cations, so they compare only between sites with like neighbours, and to about 0.03 electron. In our tests an imbalance of under 0.2 electron followed the gradient poorly.", "At Ti1, Ti2 and In, a coarser mesh of k-points may change the gradient by up to a quarter, or by 0.04 × 10²¹ V/m² where it is small.", "The remaining notes are on the crystal's structure and ground state.", "Only some starts reach its moments, and DFT often gives such a metal moments that the real one lacks, so this one's may not be real.", "In its magnetic order, a distortion strains the crystal by up to 0.8% and shifts atoms by up to 0.02 Å, which is averaged out in the structure that is given."]}, "run_times": {"this_property": ["r²SCAN single point with electric field gradients, 2 runs (12 atoms, spin-polarised): 2.3 min (432 k-points) and 5.2 min (1,008 k-points) on 16 vCPUs (AMD EPYC).", "r²SCAN single point (12 atoms, 480 k-points, spin-polarised): 3.2 min on 16 vCPUs (AMD EPYC).", "Together these used 2.9 vCPU-hours."]}}